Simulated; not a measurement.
{"formula": "Cs2SnI6", "space_group": "Fm-3m", "property": "relaxed structure and ground state", "method": {"name": "PBE", "program": "VASP 6.6.1", "in_general": "The crystal is relaxed with density functional theory in VASP, a plane-wave PAW code, using PBE, a GGA functional, with spin. DFT starts from a learned potential's guess (PET-MAD or PET-OMat) where that lies near the starting structure, and from the starting structure too where the guess goes far. A few collinear magnetic orders are tried wherever a moment survives, and the relaxation keeps the starting symmetry unless such an order lowers it. All this is at 0 K, for perfectly ordered crystals, without zero-point energy, spin–orbit coupling, a Hubbard U or long-range dispersion forces. VASP gives the energies, forces and stresses, and our own optimiser moves the atoms and the cell, with the stress corrected for the finite cutoff.", "caveats": ["Spin–orbit coupling, which is left out, may narrow or close this gap. In our tests on 207 iodides, pooled over methods from PBE and r²SCAN to hybrids and G₀W₀, it took 0.2 eV off the gap in the median, and up to 0.5."]}, "values": {"volume_Å3_per_atom": 48.54, "density_g_per_cm3": 4.36, "formation_energy_eV_per_atom": -0.923, "band_gap_eV": 0.26, "least_direct_gap_eV": 0.26, "magnetic_order": "none"}, "structure": {"cell": {"a": 12.044}, "sites": [["Cs", "8c", 0.25, 0.25, 0.25], ["Sn", "4a", 0, 0, 0], ["I", "24e", 0.2416, 0, 0]], "relaxed_in": "PBE", "starting_structure": "a measured one from the Crystallography Open Database", "before_relaxation": {"space_group": "Fm-3m", "cell": {"a": 11.628}, "sites": [["Cs", "8c", 0.25, 0.25, 0.25], ["Sn", "4a", 0, 0, 0], ["I", "24e", 0.2454, 0, 0]]}}, "measured": ["Measured at an unlisted temperature: a = 11.628 Å (Stoumpos et al., Inorganic Chemistry, 2013; COD 4335642). The relaxed volume is 11.1% larger. In the measured cell, the relaxed fractional coordinates put every atom within 0.05 Å of its measured place."], "notes_on_the_results": {"notes": ["Relaxed Cs₂SnI₆: space group Fm-3m, 9 atoms in the primitive cell, 48.54 Å³ per atom, 4.36 g/cm³", "Neighbours: Cs has 12 I at 4.26 Å [CsI₁₂ cuboctahedron]. Sn has 6 I at 2.91 Å [SnI₆ octahedron]. I has 1 Sn at 2.91 Å and 4 Cs at 4.26 Å.", "Formation energy: −0.923 eV per atom, from bcc Cs (space group Im-3m), grey Sn (space group Fd-3m) and solid I₂ (space group Cmce).", "Magnetism: no moments survive from a start with parallel spins.", "Band gap (PBE): 0.26 eV, direct, at Γ. Spin–orbit coupling, which is left out, may narrow or close this gap. In our tests on 207 iodides, pooled over methods from PBE and r²SCAN to hybrids and G₀W₀, it took 0.2 eV off the gap in the median, and up to 0.5."]}, "run_times": {"this_calculation": ["VASP, PBE single point (9 atoms, 16 k-points, spin-polarised, light settings): 29 s on 16 vCPUs (AMD EPYC).", "The learned potential PET-OMat, finite-difference Hessian to precondition DFT's relaxation, 2 runs (9 atoms): 10 to 11 s each on 4 vCPUs (Intel Xeon).", "VASP, PBE relaxation, 2 runs (9 atoms): 60 s (4×4×4 k-mesh, 3 steps) and 90 s (3×3×3 k-mesh, 4 steps) on 16 vCPUs.", "VASP, PBE single point with band energies (9 atoms, 4×4×4 k-mesh, bands at 34 k-points): 69 s on 16 vCPUs (Intel Xeon).", "Together these used 68 vCPU-minutes."]}}